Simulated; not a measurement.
{"step": "Mo((CH3)3CNH2)((CH3)3CN)(NH2)* → Mo((CH3)3CN)(NH2)* + (CH3)3CNH2*", "face": "β-Mo₂N(001)", "about": "Part of a network of reactions for the thermal atomic layer deposition of Mo2N on itself. The slab was cut from the crystal at rev-vdW-DF2's lattice (a = 4.244, c = 7.987 Å), and is 10.3 Å thick, with its lowest 67% of atoms held and Mo and N outermost. In rev-vdW-DF2 it had the lowest surface energy of 12 endings with the film's own formula, of 8 low-index faces that aren't polar, each in its smallest cell. In rev-vdW-DF2's tests of this slab with Cl, CO and an adatom, a finer k-mesh than the energies' moved an energy of adsorption by up to 0.03 eV (1.3%), a wider cell (where the site was the same) by 0.01 eV (0.4%), and more held layers by 0.01 eV (0.6%), where the percentages are of those energies' mean size. In rev-vdW-DF2 3.5% of the bulk crystal's phonon modes are imaginary, down to 125i cm⁻¹, so it may distort, though this slab didn't. By that functional's static energies this ending would take up more N wherever the film is stable, so a lone fragment here binds to a face that would probably be partly covered. Vibrations are taken on a rigid slab, so by the reduced mass the stretch of a bond to one of its N, other than H's, can be a quarter or more too low. The film is taken to be this form of the crystal, though it may grow in another, or be amorphous.", "method": "Plane-wave PAW DFT in our DFT code. rev-vdW-DF2 made the structures and vibrations, from starts that learned potentials proposed, and r²SCAN+rVV10, optB88-vdW and RPBE are single points on those structures. optB88-vdW is close kin to rev-vdW-DF2, so their agreement shows little, and RPBE has no dispersion, so it binds large fragments too weakly. A star marks what is adsorbed. Each fragment is alone in its cell on a clean face, where a film that grows is crowded and rough. Energies are electronic, with no zero-point energy unless they say so. The slab is Mo108N54, with its lowest 108 atoms held, in a cell of 1.62 nm² by 30 Å, with a dipole correction. Its k-mesh is 2×2 shifted for structures and 2×2 shifted for energies, which are extrapolated from a Gaussian smearing of 0.2 eV. Each energy had a search for lower electronic states. rev-vdW-DF2's also tested for a magnet, and the other methods have spin only where it found one. Wavenumbers are with the slab held still, so by the reduced mass the stretch of a bond to one of its atoms is too low, by up to about half where that atom is much the lighter. Reactants and products are each at their lowest found, and apart, from runs that aren't among those timed here. Atoms count as bonded within 1.22 times the sum of their covalent radii plus 0.1 Å, and hollows of different stacking aren't told apart.", "search": "The learned potential PET-MAD began 18 scans and 40 guesses with the bonds half made, and refined the lowest, which it also tried at 24 other places. Another learned potential climbed from 32 copies of the lowest tops. DFT tried 3 of the lowest paths, and a lower one may exist. Moves between sites and conformers are taken to be faster than the step. One calculator jumped between all these structures, which is the likely cause of any warning on its trajectory's energy.", "known_errors": ["Against 15 barriers of small molecules on Ru, Rh, Ir and NiAl, derived from measurements (three are those of functionals that match molecular beams, one of them RPBE), the mean absolute error was 0.41 eV (46% of the mean size) in rev-vdW-DF2, 0.50 (55%) in r²SCAN+rVV10, 0.35 (39%) in optB88-vdW and 0.16 (18%) in RPBE. On average rev-vdW-DF2 put the 7 from the gas 0.56 eV (77%) too low, the 5 splittings on the surface 0.29 eV (31%) too low and the 3 recombinations 0.28 eV (22%) too high. In rev-vdW-DF2, 29 differences between them of over 0.2 eV (0.87 on average) were 58% off, and 86% had the right sign. So rev-vdW-DF2 missed our pass mark (0.2 eV and 25%, with differences under 50% off and 85% right in sign). RPBE met it. Trends between faces are barely tested. No measured case had a halogen, a precursor or a large ligand, or was on Mo or a silicide.", "In all 26 whole reactions that were checked against tabulated enthalpies (of metal halides, carbonyls and RuO₄), all four methods put the way from the gaseous precursor to the film too far uphill, by a mean 1.6 to 1.9 eV a molecule (47% to 57% of the mean size). Their spread doesn't show this error, and how it's shared among the steps is unknown.", "A random 162 steps were searched again on PET-MAD alone, about three times as hard and from another seed. In rev-vdW-DF2 its top was over 0.1 eV lower (about 14% of a typical barrier) in 24, and that much higher in 11. Only 10 of the lower ones were converged saddles that lead to the products, and those were at most 0.5 eV lower.", "As a test of the program alone, VASP made r²SCAN+rVV10 single points on the same structures for 1099 steps of smaller fragments without spin. Its barriers differed from our DFT code's by a mean 0.004 eV (0.6% of their mean size), and by at most 0.03."], "outcome": "The top is a saddle that was converged on DFT's forces, with a negative curvature along its mode. DFT relaxations from its two sides gave the structures before and after it. Those could stop at 0.05 eV/Å, so either may be a shelf and no true minimum. The saddle's mode hardly changes the reacting Mo–N distance, so it's mainly another motion, such as a turn, a slide or an approach to the slab.", "top_above_the_reactants_eV": {"rev-vdW-DF2": 0.57, "r²SCAN+rVV10": 0.56, "optB88-vdW": 0.54, "RPBE": 0.46, "range": "0.11 eV, 21% of their mean size (0.03 eV without RPBE)"}, "reaction_energy_eV": {"rev-vdW-DF2": -0.53, "r²SCAN+rVV10": -0.55, "optB88-vdW": -0.51, "RPBE": -0.41, "range": "0.14 eV, 28% of their mean size (0.04 eV without RPBE)", "signs": "agree"}, "rates": {"about": "By transition-state theory, at kT/h over the highest in free energy of the top and the two sides, with no tunnelling, diffusion or count of equivalent paths. Where two fragments meet, a constant is per site, and is to be multiplied by both coverages. The adsorbate's atoms vibrate harmonically on a rigid slab, with imaginary modes and those under 50 cm⁻¹ raised to that, which understates the entropy of what is loosely bound.", "°C": [200, 300, 400], "forward": {"rev-vdW-DF2_zero_point_change_to_the_top_eV": -0.1, "rev-vdW-DF2_prefactor_over_the_top_at_300_°C_per_s": "9.0e+13", "log10_rate_constant_per_s": {"rev-vdW-DF2": [8.8, 9.8, 10.5], "r²SCAN+rVV10": [8.9, 9.9, 10.6], "optB88-vdW": [9.2, 10.1, 10.7], "RPBE": [10.1, 10.8, 11.4], "range": [1.3, 1.0, 0.9], "range_without_RPBE": [0.4, 0.3, 0.2]}}, "backward": {"rev-vdW-DF2_zero_point_change_to_the_top_eV": -0.06, "rev-vdW-DF2_prefactor_over_the_top_at_300_°C_per_s": "2.8e+13", "log10_rate_constant_per_s": {"rev-vdW-DF2": [2.3, 4.3, 5.7], "r²SCAN+rVV10": [2.2, 4.3, 5.7], "optB88-vdW": [2.9, 4.8, 6.1], "RPBE": [4.8, 6.4, 7.5], "range": [2.6, 2.1, 1.8], "range_without_RPBE": [0.7, 0.5, 0.4]}}}, "in_rev-vdW-DF2": {"apart": {"Mo((CH3)3CNH2)((CH3)3CN)(NH2)*": "Mo to 4 Mo; N to 1 Mo (×2)", "Mo((CH3)3CN)(NH2)*": "Mo to 4 Mo; N to 1 Mo (×2)", "(CH3)3CNH2*": "N to 1 Mo"}, "along_the_path": {"before": {"eV_against_the_top_on_the_structures_mesh": -0.57, "parting_Mo1–N15_Å": 2.33, "bonded": "Mo to 4 Mo; N to 1 Mo (×2)"}, "top": {"eV_against_the_top_on_the_structures_mesh": 0.0, "parting_Mo1–N15_Å": 3.26, "bonded": "Mo to 4 Mo; N to 1 Mo (×2)"}, "after": {"eV_against_the_top_on_the_structures_mesh": -0.4, "parting_Mo1–N15_Å": 3.26, "bonded": "Mo to 4 Mo; N to 1 Mo (×3)"}}, "at_the_top": {"bonds_to_the_slab_Å": {"Mo1–Mo(s)": [2.59, 2.66, 2.76, 2.83], "N31–Mo(s)": [2.06], "N32–Mo(s)": [2.18]}, "own_bonds_Å": {"C2–C6": 1.53, "C6–C7": 1.54, "C6–C11": 1.53, "C6–N15": 1.49, "C18–C22": 1.54, "C22–C23": 1.54, "C22–C27": 1.54, "Mo1–N31": 1.9, "C22–N31": 1.46, "Mo1–N32": 2.1}, "bader_charge_e": -0.61, "bader_charges_e": {"Mo1": 0.77, "C2": 0.0, "C6": 0.35, "C7": 0.02, "C11": 0.03, "N15": -0.98, "C18": 0.01, "C22": 0.39, "C23": -0.0, "C27": 0.02, "N31": -1.12, "N32": -1.21}, "work_function_eV": {"clean": 4.16, "with_it": 3.09}, "d_band_centre_of_the_bonded_atoms_when_clean_eV": -0.31, "largest_move_of_a_slab_atom_Å": 0.16, "wavenumbers_cm-1": "57i 36 48 48 54 61 70 81 91 106 140 177 184 205 212 222 236 241 268 277 281 288 328 332 340 357 359 395 413 430 446 493 513 522 544 611 680 686 733 772 833 872 880 887 908 918 921 926 978 981 1005 1011 1015 1089 1156 1182 1183 1193 1215 1288 1296 1315 1318 1334 1347 1362 1383 1401 1411 1416 1420 1422 1431 1431 1441 1446 1450 1457 1465 1584 2760 2835 2851 2854 2920 2927 2959 2961 2961 2964 2985 2993 2996 3002 3005 3010 3015 3018 3331 3335 3410 3420", "structure_Å": "Mo1 0.00 0.00 1.52; C2 -0.29 5.20 3.07; H3 0.10 6.20 3.33; H4 -0.31 5.10 1.97; H5 -1.33 5.13 3.44; C6 0.59 4.11 3.66; C7 0.58 4.19 5.20; H8 1.20 3.40 5.64; H9 0.97 5.16 5.55; H10 -0.45 4.08 5.58; C11 2.03 4.24 3.15; H12 2.67 3.43 3.51; H13 2.03 4.19 2.04; H14 2.48 5.20 3.44; N15 0.07 2.80 3.19; H16 0.47 2.05 3.77; H17 -0.94 2.76 3.31; C18 -1.96 -0.40 4.19; H19 -2.61 -0.54 5.07; H20 -1.32 -1.29 4.08; H21 -1.33 0.48 4.38; C22 -2.79 -0.20 2.91; C23 -3.68 -1.44 2.69; H24 -3.07 -2.33 2.48; H25 -4.39 -1.23 1.86; H26 -4.30 -1.65 3.58; C27 -3.68 1.05 3.05; H28 -4.35 0.97 3.93; H29 -3.07 1.96 3.15; H30 -4.32 1.16 2.15; N31 -1.88 -0.03 1.78; N32 2.07 0.03 1.91; H33 2.54 -0.79 2.30; H34 2.51 0.87 2.30; Mo(s) -2.10 0.03 -0.27; Mo(s) 2.18 0.05 -0.27; Mo(s) 0.05 2.03 -0.19; Mo(s) 0.07 -1.94 -0.18"}}, "notes": ["Whatever has over nine atoms other than H is in a wider cell than the rest. Each energy is taken against its own cell's clean slab."], "doubts": ["Some of these results are doubtful; see the notes after them."], "notes_on_the_results": {"doubts": ["Mo((CH3)3CN)(NH2)* had the program's warning on its electronic state: density in vacuum."]}, "run_times": ["a search for a fragment's poses with the learned potential PET-MAD (196 atoms): 1,828 s on 16 vCPUs (AMD EPYC).", "a search for a step's saddles with the learned potential PET-MAD (196 atoms): 2,458 s on 16 vCPUs (AMD EPYC).", "rev-vdW-DF2 search for a saddle and its ends in our DFT code, with the learned potential PET-MAD choosing the steps, 2 runs (196 atoms): 1,635 to 10,680 s each on 16 vCPUs (Intel Xeon).", "rev-vdW-DF2 relaxation of a slab in our DFT code (162 atoms): 446 s on 16 vCPUs (Intel Xeon).", "rev-vdW-DF2 single point on a slab in our DFT code, with a search for lower electronic states, 3 runs (162 to 196 atoms): 199 to 3,019 s each on 16 vCPUs (AMD EPYC, Intel Xeon).", "r²SCAN+rVV10 single point on a slab in our DFT code, with a search for lower electronic states, 2 runs (162 to 196 atoms): 451 to 519 s each on 16 vCPUs (AMD EPYC, Intel Xeon).", "optB88-vdW single point on a slab in our DFT code, with a search for lower electronic states, 2 runs (162 to 196 atoms): 121 to 293 s each on 16 vCPUs (AMD EPYC, Intel Xeon).", "RPBE single point on a slab in our DFT code, with a search for lower electronic states, 2 runs (162 to 196 atoms): 101 to 148 s each on 16 vCPUs (AMD EPYC, Intel Xeon).", "searches for saddles and their ends with a learned potential, and not DFT (196 atoms): 38 s on one shared H100.", "rev-vdW-DF2 force constants of an adsorbate by finite differences in our DFT code, 6 runs (196 atoms): 2,024 to 3,524 s each on 16 vCPUs (AMD EPYC, Intel Xeon)."]}